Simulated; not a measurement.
{"formula": "MgMnCu4Al2", "space_group": "P4/mmm", "property": "relaxed structure and formation energy", "method": {"name": "r²SCAN", "program": "dft", "known_error": "On magnetic metals in our tests, it missed measured formation enthalpies by 0.08 eV per atom and volumes by 2% on average. Its competing phases and elements may have used any of our builds. Put on one zero, their energies agreed within 0.13 meV per atom in nine of ten, but about one magnetic run in fifty ended in another state."}, "notes": ["A learned potential took the relaxation's first steps, and DFT finished it. No distortion of lower symmetry was looked for, except any that an order of spins or orbitals brings, so the crystal may be unstable against one.", "The hull is built from a list of measured and predicted phases of these elements, in the same method. Most of those were relaxed by a learned potential and then loosely by DFT, which in a few left the potential's cell as it was.", "In our tests the cohesive energies of 22 transition metals missed by 0.4 eV per atom on average, and a compound carries its elements' errors in proportion.", "The states at the Fermi level are averaged over about 0.1 eV.", "A label such as Al1 counts that element's sites, in the structure's order.", "Our list of phases has no other structure of this formula, so none was compared.", "r²SCAN can give a metal moments that are too large, or that the real one lacks, and can choose the wrong order."], "structure": {"cell": {"a": 4.238, "c": 5.95}, "sites": [["Mg", "1a", 0, 0, 0], ["Mn", "1d", 0.5, 0.5, 0.5], ["Cu", "4i", 0, 0.5, 0.2596], ["Al", "1b", 0, 0, 0.5], ["Al", "1c", 0.5, 0.5, 0]], "relaxed_in": "r²SCAN", "before_relaxation": {"source": "a calculated one from the Open Quantum Materials Database", "space_group": "P4/mmm", "cell": {"a": 4.237, "c": 5.958}, "sites": [["Mg", "1a", 0, 0, 0], ["Mn", "1d", 0.5, 0.5, 0.5], ["Cu", "4i", 0, 0.5, 0.2586], ["Al", "1b", 0, 0, 0.5], ["Al", "1c", 0.5, 0.5, 0]]}}, "values": {"formation_energy_eV_per_atom": -0.2, "energy_above_hull_meV_per_atom": 37, "cohesive_energy_eV_per_atom": 3.66, "band_gap_eV": 0.0, "states_at_fermi_level_per_eV_per_atom": 0.27, "unenhanced_sommerfeld_coefficient_mJ_per_K2_per_mol_of_atoms": 0.64, "density_g_per_cm3": 6.02, "volume_Å3_per_atom": 13.36, "magnetic_order": "ferromagnetic", "kind_of_order_is_decided_in_this_method": true, "net_moment_μB_per_formula_unit": 3.84, "dimensions_of_bonding": 3, "is_polar": false, "nearest_neighbours_Å": {"Cu–Al": 2.56, "Mn–Cu": 2.56, "Mg–Cu": 2.62}, "neighbours": {"Mg": "8 Cu at 2.62 Å and 6 Al (2 at 2.98 and 4 at 3.00 Å)", "Mn": "8 Cu at 2.56 Å and 6 Al (2 at 2.98 and 4 at 3.00 Å)", "Cu": "2 Mn at 2.56 Å, 4 Al (2 at 2.56 and 2 at 2.62 Å), 2 Mg at 2.62 Å and 5 Cu (1 at 2.86 and 4 at 3.00 Å)", "Al1": "8 Cu at 2.56 Å, 2 Mg at 2.98 Å and 4 Mn at 3.00 Å", "Al2": "8 Cu at 2.62 Å, 2 Mn at 2.98 Å and 4 Mg at 3.00 Å"}, "lowest_mixture_of_other_formulas": [{"formula": "Mg2Cu3Al", "space_group": "P6_3/mmc", "share_of_atoms": 0.375, "formation_energy_eV_per_atom": -0.232, "structure_is_from": "Alexandria"}, {"formula": "Cu2MnAl", "space_group": "Fm-3m", "share_of_atoms": 0.344, "formation_energy_eV_per_atom": -0.227, "structure_is_from": "the Materials Project"}, {"formula": "Cu9Al4", "space_group": "P-43m", "share_of_atoms": 0.203, "formation_energy_eV_per_atom": -0.23, "structure_is_from": "the Materials Project"}, {"formula": "MnAl", "space_group": "P4/mmm", "share_of_atoms": 0.078, "formation_energy_eV_per_atom": -0.324, "structure_is_from": "the Materials Project"}], "energy_above_that_mixture_meV_per_atom": 37}, "notes_on_the_results": {"notes": ["The formation energy is relative to hcp Mg, antiferromagnetic δ-Mn (lower in r²SCAN than its usual form), fcc Cu and fcc Al."]}, "run_times": {"relaxation_and_ground_state": ["The learned potential PET-OMat, first guess at the structure, which DFT may not use (8 atoms): 10 s on 4 vCPUs (Intel Xeon).", "r²SCAN single point, 9 runs (spin-polarised): from 16 s (8 atoms, 96 k-points) to 39 s (16 atoms, 196 k-points, light settings) on 4 vCPUs (Intel Xeon), summing to 3.8 min.", "r²SCAN single point, 6 runs (spin-polarised): from 9 s (8 atoms, 1,152 k-points) to 56 s (32 atoms, 288 k-points) on 16 vCPUs (Intel Xeon), summing to 2.7 min.", "r²SCAN relaxation, 5 runs (spin-polarised): from 13 s (8 atoms, 384 k-points, 5 steps) to 90 s (32 atoms, 288 k-points, 7 steps) on 16 vCPUs (Intel Xeon), summing to 2.7 min.", "r²SCAN single point (32 atoms, 288 k-points, spin-polarised): 10 min on 16 vCPUs (Intel Xeon).", "r²SCAN relaxation (32 atoms, 288 k-points, spin-polarised, 5 steps): 14 min on 32 vCPUs (Intel Xeon).", "r²SCAN single point with band energies (8 atoms, 1,152 k-points, bands at 207 k-points, spin-polarised): 19 s on 16 vCPUs (Intel Xeon).", "Together these used 12 vCPU-hours."]}}